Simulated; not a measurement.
{"formula": "Cs3Te2S", "space_group": "P-62m", "property": "electric field gradients and quadrupole couplings", "method": {"name": "r²SCAN+rVV10", "program": "dft", "known_error": "In our tests on 74 crystals, 83 quadrupole couplings of various elements lay typically 10% from the measured ones, and within 25% four times in five, though small ones can be far off."}, "notes": ["The gradients are for atoms at rest. Vzz is the tensor's principal value of largest size. A coupling is the size of eQVzz/h, for the isotope's tabulated quadrupole moment Q (Stone, IAEA, INDC(NDS)-0833, 2021). A site's number counts its element's sites in the structure's order.", "Spin–orbit coupling is left out, which can move the gradients at and beside Te. In our tests it moved some heavy elements' by next to nothing, and Bi's in Bi₂Se₃ by over half.", "The remaining notes are on the crystal's structure and ground state.", "Without spin–orbit coupling, a narrow gap in r²SCAN+rVV10 of a compound of Sb, Te, Hg or Tl can be too wide as well as too narrow.", "With spin–orbit coupling a gap in r²SCAN+rVV10 is usually too narrow, so it needn't be nearer the real one than the gap without."], "structure": {"cell": {"a": 9.977, "c": 6.621}, "sites": [["Cs", "3f", 0.2862, 0, 0], ["Cs", "3g", 0.6699, 0, 0.5], ["Te", "4h", "1/3", "2/3", 0.2105], ["S", "2e", 0, 0, 0.3395]], "relaxed_in": "r²SCAN+rVV10", "starting_structure": "a calculated one, made by putting other elements into a structure from the Materials Project or the Crystallography Open Database and relaxing it with the learned potential PET-OMat"}, "values": {"sites": {"Cs1": {"Vzz_1e21_V_per_m2": 2.06, "asymmetry": 0.34, "isotope": "133Cs", "quadrupole_coupling_size_MHz": 0.171, "highest_NQR_line_MHz": 0.036}, "Cs2": {"Vzz_1e21_V_per_m2": -3.82, "asymmetry": 0.4, "isotope": "133Cs", "quadrupole_coupling_size_MHz": 0.317, "highest_NQR_line_MHz": 0.067}, "Te": {"Vzz_1e21_V_per_m2": 85.6, "asymmetry": 0.0}, "S": {"Vzz_1e21_V_per_m2": 27.9, "asymmetry": 0.0, "Vzz_axis": "along c (towards a neighbouring S)", "isotope": "33S", "quadrupole_coupling_size_MHz": 46.8, "highest_NQR_line_MHz": 23.4}}}, "ground_state": {"method": "r²SCAN+rVV10", "program": "dft", "energy_above_hull_meV_per_atom": 41, "magnetic_order": "none"}, "notes_on_the_results": {"notes": ["By Löwdin's projections, S's p orbital along the axis of Vzz holds 1.04 electrons, and the two across it 1.74 each on average. These counts move charge from anions to cations, so they compare only between sites with like neighbours, and to about 0.03 electron. In our tests such counts followed large changes of a gradient, but not always those of about 10%."]}, "run_times": {"this_property": ["r²SCAN+rVV10 single point with electric field gradients (12 atoms, 96 k-points): 38 s on 4 vCPUs (Intel Xeon).", "r²SCAN+rVV10 single point (12 atoms, 96 k-points): 56 s on 4 vCPUs (Intel Xeon).", "Together these used 6.3 vCPU-minutes."]}}